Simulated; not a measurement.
{"formula": "Eu3VO5(OH)3", "space_group": "P2_1/m", "property": "Bader charges", "method": {"name": "r²SCAN, with Bader's analysis of the density", "program": "our DFT code", "known_error": "In our tests on over 100 crystals, our DFT code's and VASP's mean charges of an element differed by 0.01 e in the median, and by about 0.3 e at most, in perchlorates, where our DFT code's match a calculation with all the electrons."}, "notes": ["Sites are numbered by element in the order of the structure's list, and are given only where an element's atoms differ by 0.05 e or more.", "A Bader charge is not an oxidation state: in a salt it's usually smaller, and in an alloy it also counts how the atoms share the space.", "Our own script averages the atoms' charges, and gives any maximum of the density on a bond between two like atoms of a non-metal or metalloid to those atoms.", "Electrons between the atoms, as in an electride, count as an atom's unless the density has a maximum there.", "The remaining notes are on the crystal's structure and ground state.", "r²SCAN can make the volume of a compound of divalent Eu 5% too small. It also binds trivalent Eu too weakly, by about 0.6 eV for each Eu atom beyond its usual error, in our test against measurement.", "r²SCAN can choose the wrong magnetic order in a metal."], "caution": "The crystal's structure or ground state is in some doubt; see the notes after the results.", "structure": {"cell": {"a": 5.58, "b": 10.429, "c": 6.199, "beta": 105.06}, "sites": [["Eu", "2e", 0.2307, 0.25, 0.1953], ["Eu", "4f", 0.3179, 0.0455, 0.7042], ["V", "2e", 0.8128, 0.25, 0.5185], ["O", "2e", 0.4611, 0.25, 0.9072], ["O", "2e", 0.9476, 0.25, 0.7951], ["O", "4f", 0.014, 0.6291, 0.5983], ["O", "4f", 0.2672, 0.0214, 0.0686], ["O", "4f", 0.4445, 0.6333, 0.5361], ["H", "2e", 0.6368, 0.25, 0.9174], ["H", "4f", 0.1516, 0.5403, 0.0987]], "relaxed_in": "r²SCAN", "starting_structure": "a guess, made by putting other elements into another crystal's structure, and relaxing or resizing it with learned potentials"}, "values": {"mean_charges_e": {"Eu": 2.01, "V": 2.29, "O": -1.25, "H": 0.56}, "charges_of_unlike_sites_e": {"O1": -1.33, "O2": -1.09, "O3": -1.25, "O4": -1.31, "O5": -1.24}, "mean_basin_volumes_Å3": {"Eu": 15.6, "V": 6.9, "O": 14.2, "H": 2.4}}, "ground_state": {"method": "r²SCAN", "program": "our DFT code", "energy_above_hull_meV_per_atom": 0, "magnetic_order": "ferromagnetic", "kind_of_order_is_decided_in_this_method": false}, "notes_on_the_results": {"notes": ["The remaining notes are on the crystal's structure and ground state.", "Its Eu has a moment of about 6 μB, which marks it as trivalent, or nearly so. The real trivalent ion has no moment in its ground state, since its orbital moment, which is left out here, cancels its spin. r²SCAN also puts its one empty majority-spin 4f level at or just above the Fermi level, which closes any real gap or makes it far too narrow.", "The magnetic order is undecided, since the lowest states are too close to rank with confidence.", "The ground state's Fermi level lies less than 0.1 eV above a gap of about 0.4 eV, with 2 electrons between them for every 30 atoms, and about 0.1 eV below a gap of about 0.8 eV, with 4 holes between them for every 30 atoms. r²SCAN puts europium's filled 4f states too high, which often closes a gap, and then makes its magnetic order unreliable. In that functional the crystal's electrons nearly fill whole bands, so the real one may well be a semiconductor."]}, "run_times": {"this_property": ["Our DFT code, r²SCAN single point with Bader charges (30 atoms, 288 k-points, spin-polarised): 9.9 min on 16 vCPUs (Intel Xeon)."]}}